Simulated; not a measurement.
{"formula": "FeS2", "space_group": "Pa-3", "property": "the elastic constants, and the bulk, shear and Young's moduli", "method": {"name": "small strains, starting from the crystal as relaxed in optB86b-vdW", "program": "VASP 6.6.1", "run_in": "optB86b-vdW", "as_run": ["VASP strained the relaxed crystal, in optB86b-vdW."], "in_general": "The cell is strained slightly along each independent direction, its atoms are relaxed, and the elastic constants are read from the stresses, in the ground state's own method and magnetic order. The moduli are Hill's means for a dense polycrystal at 0 K. They say how a perfect crystal gives at first, and nothing of when it yields or breaks. Our DFT code, VASP or ABINIT gives the forces and stresses, and our own scripts fit the constants to them. Outside our DFT code they also relax the atoms, and they correct VASP's stress for its cutoff."}, "notes": ["VASP strained the relaxed crystal, in optB86b-vdW."], "values": {"bulk_modulus_in_GPa": 165, "shear_modulus_in_GPa": 141, "Young's_modulus_in_GPa": 330}, "structure": {"cell": {"a": 5.384}, "sites": [["Fe", "4a", 0, 0, 0], ["S", "8c", 0.382, 0.382, 0.382]], "relaxed_in": "optB86b-vdW", "starting_structure": "a measured one from the Crystallography Open Database"}, "notes_on_the_results": {"notes": ["Elastic constants in GPa (atoms relaxed under strains of about 1%): C₁₁ = 417, C₁₂ = 38.6, C₄₄ = 116.", "A polycrystal, by Hill's mean: bulk modulus 165 GPa, shear modulus 141 GPa, Young's modulus 330 GPa, Poisson's ratio 0.17."]}, "run_times": {"this_calculation": ["The learned potential PET-OMat, finite-difference Hessian to precondition DFT's relaxation, 2 runs (12 atoms): 9 s each on 4 vCPUs (AMD EPYC).", "VASP, optB86b-vdW relaxation in a fixed cell for the elastic constants, 2 runs (12 atoms, 11×11×11 k-mesh, 2 steps): 14 to 18 min each on 16 vCPUs (AMD EPYC).", "Together these used 8.5 vCPU-hours."]}}